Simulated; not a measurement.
{"formula": "K4Be3O5", "space_group": "C2/c", "property": "Seebeck coefficient against doping and temperature", "of": {"carriers": "holes"}, "method": {"name": "Boltzmann equation at a constant relaxation time, on HSE06's bands with spin–orbit coupling, as our own script fitted them to its levels and r²SCAN's", "program": "The DFT code and BoltzTraP2 26.3.1", "known_error": "In our only tests with gaps over 1 eV in r²SCAN, on three oxides and TiCoSb, whose gaps reach 2.2 eV, it fell short of all 14 measured coefficients, typically by a third. Our checks add no k-points between the lines that a note describes, so a value can occasionally be off by several times what they show, above all where many bands cross near an edge, as in a supercell."}, "notes": ["Each mass is that of one parabolic band with as many holes and the same conductivity or Seebeck coefficient.", "The values without an axis are for grains of all orientations side by side. In so low a symmetry the axes are the conductivity's principal ones, which are found anew at each doping and temperature.", "While one sign of carrier conducts, the coefficient depends on how the relaxation time changes with energy, and not on its length. The second set of values has scattering in proportion to the density of states, which in doped crystals missed measurements by more, nearly always falling short, and sometimes had the wrong sign.", "Doping only moves the Fermi level in the static crystal's bands, which is crude at 10²¹ per cm³. Phonon drag and polarons are left out, and whether the crystal can be so doped or so heated isn't calculated.", "The remaining notes are on the crystal's structure and ground state.", "The gap in r²SCAN is typically 20 to 30% too narrow, by our tests."], "caution": "Some of these results are doubtful; see the notes after them.", "structure": {"cell": {"a": 10.28, "b": 7.214, "c": 10.733, "beta": 118.1}, "sites": [["K", "8f", 0.1659, 0.107, 0.0937], ["K", "8f", 0.1726, 0.4203, 0.5767], ["Be", "4e", 0, 0.2314, 0.25], ["Be", "4e", 0, 0.5197, 0.25], ["Be", "4e", 0, 0.8096, 0.25], ["O", "4e", 0, 0.021, 0.25], ["O", "8f", 0.052, 0.324, 0.8783], ["O", "8f", 0.1274, 0.3609, 0.2672]], "relaxed_in": "r²SCAN", "starting_structure": "a calculated one from the Materials Project"}, "values": {"net_doping_per_cm3": [1e+18, 1e+19, 1e+20, 1e+21], "seebeck_coefficient_microvolt_per_K": {"300 K": [784, 585, 387, 192], "600 K": [857, 658, 460, 264], "900 K": [898, 700, 502, 304]}, "seebeck_coefficient_with_scattering_by_density_of_states_microvolt_per_K": {"300 K": [771, 572, 375, 191], "600 K": [848, 650, 452, 256], "900 K": [891, 693, 495, 298]}, "seebeck_coefficient_by_axis_microvolt_per_K": {"best conducting": {"300 K": [784, 586, 388, 190], "600 K": [836, 638, 439, 240], "900 K": [861, 663, 464, 265]}, "second": {"300 K": [780, 581, 383, 190], "600 K": [844, 645, 447, 249], "900 K": [978, 780, 582, 384]}, "third": {"300 K": [787, 589, 392, 204], "600 K": [924, 726, 528, 336], "900 K": [870, 671, 473, 273]}}, "conductivity_over_relaxation_time_1e18_per_ohm_m_s": {"300 K": [0.0017, 0.017, 0.17, 1.5], "600 K": [0.0013, 0.013, 0.13, 1.2], "900 K": [0.0011, 0.011, 0.11, 1.1]}, "conductivity_over_relaxation_time_by_axis_1e18_per_ohm_m_s": {"best conducting": {"300 K": [0.003, 0.03, 0.3, 2.7], "600 K": [0.0021, 0.021, 0.21, 2.0], "900 K": [0.0016, 0.016, 0.16, 1.6]}, "second": {"300 K": [0.0013, 0.013, 0.13, 1.1], "600 K": [0.00092, 0.0092, 0.092, 0.88], "900 K": [0.001, 0.01, 0.1, 1.1]}, "third": {"300 K": [0.00082, 0.0082, 0.081, 0.71], "600 K": [0.00082, 0.0082, 0.082, 0.82], "900 K": [0.00074, 0.0074, 0.074, 0.72]}}, "fermi_level_below_the_valence_band_top_eV": {"300 K": [-0.19, -0.13, -0.07, 0.0], "600 K": [-0.42, -0.3, -0.18, -0.05], "900 K": [-0.66, -0.48, -0.31, -0.12]}, "conductivity_mass_in_electron_masses": {"300 K": [16, 16, 17, 18], "600 K": [22, 22, 22, 23], "900 K": [25, 25, 25, 25]}, "seebeck_mass_in_electron_masses": {"300 K": [9.5, 9.5, 9.4, 9.0], "600 K": [8.3, 8.3, 8.3, 8.2], "900 K": [7.7, 7.7, 7.7, 7.6]}, "highest_power_factor_over_relaxation_time_1e10_W_per_m_K2_s": {"300 K": 5.6, "600 K": 8.6, "900 K": 10}, "doping_at_that_power_factor_per_cm3": {"300 K": 1e+21, "600 K": 1e+21, "900 K": 1e+21}, "seebeck_coefficient_at_that_power_factor_microvolt_per_K": {"300 K": 192, "600 K": 264, "900 K": 304}, "gap_of_these_bands_eV": 4.86}, "ground_state": {"method": "r²SCAN", "program": "dft", "energy_above_hull_meV_per_atom": 0, "magnetic_order": "none"}, "notes_on_the_results": {"notes": ["The holes are so heavy that they may hop rather than move in bands, which the calculation assumes.", "The bands are r²SCAN's, corrected by a fit to HSE06's own levels at 36 k-points. Near the edges the fit misses a point that is left out of it by about 4 meV, on average.", "The bands have a gap of 4.86 eV, against a gap of 3.93 eV in r²SCAN with spin–orbit coupling.", "Within 0.3 eV of their top, the valence bands have maxima at a point near k = (0.53, 0, −0.72) (2 valleys), at Γ (one valley, 0.11 eV lower), at the zone-boundary point k = (1, 0, −0.5) (one valley, 0.19 eV lower), at Γ (one valley, 0.21 eV lower) and further off at other points. Here k is in the reciprocal axes of the conventional cell. Valleys with a barrier of under 15 meV between them count as one. Where two bands cross, the interpolation can make the crossing look like a valley.", "The sums count the calculated bands' states within 1.2 eV of the band edges, with BoltzTraP2's limit on the Fermi function's argument (fd._FD_XMAX) set to 60. For the second set, our script finds the mean squared velocity at each energy in bins of 0.005 meV, on up to eight randomly shifted k-meshes.", "BoltzTraP2 interpolated the bands from 990 k-points that symmetry leaves distinct, and misses further points near the edges by about 1 meV. The crystal's lattice planes lie up to 9.5 Å apart, so each k-point near a band edge was put on a line of 16 across the zone, at right angles to those planes. As a check, the sums were repeated with lines of half as many, and with a Fourier series that is smoother from one line to the next, each time with other random shifts. That changes the given tables of Seebeck coefficients and conductivities by 4% or less, with a coefficient's size taken as at least 86 μV/K and at most 500.", "The highest power factor is sought among the dopings of 10¹⁷ to 10²¹ per cm³ that give the coefficient the carriers' own sign, and leave the Fermi level within 0.5 eV of the gap. At 300, 600 and 900 K it is still rising at one of those limits."]}, "run_times": {"this_property": ["r²SCAN+SOC single point with band energies, 5 runs (24 atoms, 40 k-points): from 21 s (bands at 6 k-points) to 61 s (bands at 77 k-points) on 16 vCPUs (Intel Xeon), summing to 3.1 min.", "Gaussian-process model of a hybrid's correction to the bands, 3 runs: 1 s each on 4 vCPUs (AMD EPYC), summing to 3 s.", "HSE06+SOC single point with band energies, 3 runs (24 atoms, 15 k-points, light settings): from 88 s (bands at 9 k-points) to 1.9 min (bands at 12 k-points) on 32 vCPUs (Intel Xeon), summing to 4.8 min.", "r²SCAN+SOC single point with band energies, 9 runs (24 atoms, 40 k-points): from 48 s (bands at 101 k-points) to 3.0 min (bands at 102 k-points) on 16 vCPUs (Intel Xeon), summing to 19 min.", "BoltzTraP2, band interpolation and Boltzmann transport, 3 runs (24 atoms, 16 bands): from 21 s (502 irreducible k-points) to 30 s (990 irreducible k-points) on 4 vCPUs (AMD EPYC), summing to 72 s.", "BoltzTraP2, band interpolation and search for valleys (24 atoms, 16 bands, 83 irreducible k-points): 5 s on 4 vCPUs (AMD EPYC).", "Together these used 8.5 vCPU-hours."]}}